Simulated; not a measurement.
{"formula": "Ce3Al", "space_group": "P2_1/m", "property": "optical response and colour of a metal", "method": {"name": "r²SCAN", "program": "dft", "known_error": "In our tests on 21 metals, its reflectance near 633 nm missed the measured one by 4 percentage points in the median, but by 19 to 28 in copper, TiN and AuAl₂, and in an earlier test by 38 in VN."}, "notes": ["The spectrum is that of independent particles, without local fields or spin–orbit coupling. The free electrons' damping isn't calculated, but taken as 0.1 eV. The transitions between bands are smeared by 0.1 eV, and their lifetimes, which would smooth peaks and dips, are left out.", "A reflectance is a flat surface's at normal incidence, and the colour is that of its mirror reflection in daylight. They and ε are means over polarisations. The film is free-standing and has that mean ε, and the sunlight is AM1.5G. The sphere is far smaller than the wavelength, and a value for a range is a mean over photon energy.", "These are the figures of the magnetic order that is given, and can change much with that order. The plasma energy and colour can be far off if the moments are false. Correlation, which makes the electrons of a narrow f band heavier, is left out, so the real plasma energies are probably lower. r²SCAN misplaces the f levels of Ce, so the transitions from or to them are unreliable.", "The lowest plasmon is taken as the first energy at which ε₁ rises through zero with an ε₂ under 2, or under 5 if that zero is sharp. The strongest peak of energy loss can lie far higher. Over 8 eV ε₁ often grazes zero, so the plasmon can be many eV wide, and another zero could have counted. Its energy hasn't been tested against measurement.", "The remaining notes are on the crystal's structure and ground state.", "A real form can lie above another if it is made at high pressure or temperature. DFT can also misrank two forms, as r²SCAN puts rutile above anatase, and hcp Co above bcc.", "r²SCAN leaves the 4f electron of trivalent Ce at the Fermi level, which can make an insulator a metal. A partly filled 4f shell has several states in r²SCAN, and a calculation can end in one that is up to 0.1 eV per atom above the lowest.", "r²SCAN can give a metal moments that are too large, or that the real one lacks, and can choose the wrong order."], "caution": "The crystal's structure or ground state is in some doubt; see the notes after the results.", "values": {"unscreened_plasma_energy_of_free_electrons_eV": 1.72, "least_unscreened_plasma_energy_over_polarisations_eV": 1.49, "polarisation_of_plasmon_and_onset": "in the direction in which the crystal conducts best", "lowest_plasmon_eV": 12.15, "interband_onset_eV": null, "reflectance_percent": {"450 nm": 60, "550 nm": 62, "633 nm": 62, "650 nm": 62}, "permittivity_at_633_nm": {"ε1": -5.0, "ε2": 28}, "interband_ε2": {"0.5 eV": 95, "0.75 eV": 71, "1 eV": 52, "1.25 eV": 40, "1.5 eV": 37, "2 eV": 27, "3 eV": 16, "5 eV": 6.0}, "plasmonic_quality_−ε1/ε2_at_633_nm": 0.18, "colour_CIELAB": {"L*": 83, "a*": 0, "b*": 1, "C*": 1}, "sunlight_absorbed_by_an_opaque_piece_percent": 36, "daylight_through_a_10_nm_film_percent": 17, "width_of_hyperbolic_range_eV": 0.0, "absorption_of_a_small_sphere_in_water_um2_per_um3": {"400 to 700 nm": 13, "700 to 1350 nm": 3.7}, "mean_interband_ε2_from_800_to_2500_nm": 56}, "structure": {"cell": {"a": 6.755, "b": 5.264, "c": 11.866, "beta": 88.92}, "sites": [["Ce", "2e", -0.013, 0.25, 0.1747], ["Ce", "2e", 0.2429, 0.25, 0.8952], ["Ce", "2e", 0.2274, 0.25, 0.4236], ["Ce", "2e", 0.4977, 0.25, 0.7044], ["Ce", "2e", 0.7246, 0.25, 0.8962], ["Ce", "2e", 0.7748, 0.25, 0.4274], ["Al", "2e", -0.0047, 0.25, 0.6673], ["Al", "2e", 0.501, 0.25, 0.1561]], "relaxed_in": "r²SCAN", "starting_structure": "a measured one from the Crystallography Open Database"}, "ground_state": {"method": "r²SCAN", "program": "dft", "energy_above_hull_meV_per_atom": 11, "magnetic_order": "ferromagnetic", "kind_of_order_is_decided_in_this_method": false}, "notes_on_the_results": {"notes": ["The free electrons' plasma energy is 1.72 eV (1.8 along a, 1.8 along b and 1.5 along c). The plasmon is given for light polarised in the direction in which the crystal conducts best. That polarisation's ε₁ first rises through zero at 0.30 eV, but with an ε₂ of 138 that is too damped to count as a plasmon. The lowest zero that is sharp, or has little loss, is the plasmon at 12.15 eV.", "For light polarised in the direction in which the crystal conducts best, the ε₂ of the transitions between bands is already over 1 at 0.3 eV, the lowest energy that is looked at, so no onset is given. A clear window, in which it stays under 1 just above the plasmon, is looked for only where the plasmon lies under 5 eV.", "At 633 nm, depending on the polarisation, the reflectance runs from 61 to 63%, a contrast of 3 points by the unrounded values.", "The absorption of a small sphere of it in water has no strong, clear peak between 0.5 and 5 eV, but rises to 85 μm² per μm³ by 5 eV. The sphere's plasmon needs ε₁ near −3.5 and a small ε₂.", "From 1.11 eV to 1.48 eV, ε₁ is negative for one polarisation and positive for another, and that is the widest of several such stretches. But to count as hyperbolic it has to be larger in size than ε₂ in both, and no such range is 0.05 eV wide. Within that stretch it comes nearest at 1.28 eV, where ε is −4.8 + 38i along c and 2.3 + 41i along b.", "The remaining notes are on the crystal's structure and ground state.", "The crystal's relaxation moved far from the starting structure.", "Its volume ends 7% smaller than in the measured structure from which it began, which is beyond the usual error.", "The crystal lies 11 meV per atom above another structure of this formula, one from the Materials Project in space group Pm-3m.", "The magnetic order is undecided, since the lowest states are too close to rank with confidence."]}, "run_times": {"this_property": ["r²SCAN single point with independent-particle optics (16 atoms, 240 k-points, 260 empty bands, spin-polarised): 4.9 h on 16 vCPUs (AMD EPYC)."]}}